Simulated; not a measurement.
{"formula": "ScMnRhPt", "space_group": "F-43m", "property": "magnetic moments under pressure", "method": {"name": "r²SCAN, from cells of slightly less and more volume with the shape and atoms relaxed, at 0 K", "program": "dft", "known_error": "In our tests of r²SCAN on three strongly magnetic metals, the net moment's fall with pressure was within 12% of the measured one in two of them, but three times too small in YFe₂, and in 29 crystals whose d ln m/d ln V was 1 or more, another meta-GGA found no magnetic order in half, and typically differed by a factor of two in the rest."}, "notes": ["The values leave out spin–orbit coupling.", "The remaining notes are on the crystal's structure and ground state.", "r²SCAN can give a metal moments that are too large, or that the real one lacks, and can choose the wrong order."], "structure": {"cell": {"a": 6.319}, "sites": [["Sc", "4a", 0, 0, 0], ["Mn", "4b", 0.5, 0.5, 0.5], ["Rh", "4c", 0.25, 0.25, 0.25], ["Pt", "4d", 0.75, 0.75, 0.75]], "relaxed_in": "r²SCAN", "starting_structure": "a calculated one from the Alexandria database"}, "values": {"log_moment_slope_with_log_volume": 0.45, "hydrostatic_bulk_modulus_GPa": 160}, "ground_state": {"method": "r²SCAN", "program": "dft", "energy_above_hull_meV_per_atom": 14, "magnetic_order": "ferromagnetic"}, "notes_on_the_results": {"notes": ["With 2% less and more volume (steps of 0.02 in ln V), and the shape and atoms relaxed, in the same magnetic order, the pressure changes by +3.36 and −3.06 GPa, which is a bulk modulus of 160 GPa.", "The integral of the spin density's size, which is 1.32 μB per atom, changes by −0.90% when squeezed and by +0.90% when stretched, so d ln m/d ln V is 0.45. The net moment changes by −0.017 and +0.017 μB per formula unit."]}, "run_times": {"this_property": ["r²SCAN relaxation in a fixed cell, 3 runs (4 atoms, 15×15×15 k-mesh, spin-polarised, 1 step): 8 to 14 s each on 16 vCPUs (AMD EPYC), summing to 32 s."]}}